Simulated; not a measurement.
{"formula": "HfTi2AuN", "space_group": "P4/mmm", "property": "orbital make-up of the electronic states", "method": {"name": "r²SCAN, with Löwdin's projections of the states", "program": "our DFT code", "known_error": "In our tests on 61 crystals, our DFT code and VASP agreed within 0.05 eV on a centre and 1 point on a share nine times in ten, but another choice of orbitals often changes a share by 10 to 60% of itself, and typically moves a centre by 0.1 eV, or by 0.3 for an early metal's d and 0.7 for a metal's p."}, "notes": ["Our DFT code projects the states on free atoms' orbitals, made orthogonal by Löwdin's method, and our own script averages over energy, so counts and shares are approximate.", "A shell's centre is the mean energy of the middle 80% of its filled states, over all its element's atoms, and its marks are the means around their 10% and 90% points. Its count includes its share of the bonds, so a formally empty shell has one too.", "What a shell has below the lowest energy that is counted, as in the 2s bands of N, O and F, is left out, so its count can be short.", "Energies are from the Fermi level, and states are counted down to −12 eV. A shell may have gaps between its marks, so its centre is a mean and needn't be a level. Weight in a distant band can pull a mark far out, and the centre too.", "Densities of states are of both spins, and are converged to about 5%, except beside narrow peaks and in dips. Those at the Fermi level are averaged over about 0.1 eV, so beside a steep edge they take in its tail.", "The rest of the states lies in shells that aren't named, such as most elements' outer s, or in no orbital, as between the atoms. Most metals' empty p shells aren't projected on, so their neighbours' counts and shares take in part of that weight.", "These states are calculated without spin–orbit coupling, which would split Au 5d and Hf 5d.", "The remaining notes are on the crystal's structure and ground state.", "r²SCAN can give a metal moments that are too large, or that the real one lacks, and can choose the wrong order."], "values": {"filled_shells": {"Hf 5d": {"electrons_per_atom": 3.0, "centre_eV": -2.83, "lower_mark_eV": -6.2, "upper_mark_eV": -0.5}, "Ti 3d": {"electrons_per_atom": 2.8, "centre_eV": -1.97, "lower_mark_eV": -5.8, "upper_mark_eV": -0.2}, "Au 5d": {"electrons_per_atom": 9.5, "centre_eV": -5.24, "lower_mark_eV": -5.8, "upper_mark_eV": -4.3}, "N 2p": {"electrons_per_atom": 4.1, "centre_eV": -5.46, "lower_mark_eV": -7.0, "upper_mark_eV": -4.1}}, "states_at_the_fermi_level_per_eV_per_atom": 0.45, "mean_states_per_eV_per_atom_in_ranges_from_the_fermi_level": {"−1.5 to 0 eV": 0.73, "−0.3 to 0 eV": 0.65, "0 to 0.3 eV": 0.41, "0 to 1.5 eV": 0.78}, "shares_at_the_fermi_level_percent": {"Ti 3d": 72, "Hf 5d": 19, "Au 5d": 5, "N 2p": 1, "the rest": 3}, "states_at_the_fermi_level_per_eV_per_atom_of_its_element": {"Hf 5d": 0.42, "Ti 3d": 0.81, "Au 5d": 0.11, "N 2p": 0.032}}, "structure": {"cell": {"a": 4.118, "c": 4.417}, "sites": [["Hf", "1a", 0, 0, 0], ["Ti", "2e", 0, 0.5, 0.5], ["Au", "1c", 0.5, 0.5, 0], ["N", "1b", 0, 0, 0.5]], "relaxed_in": "r²SCAN", "starting_structure": "a calculated one from the Alexandria database"}, "ground_state": {"method": "r²SCAN", "program": "our DFT code", "energy_above_hull_meV_per_atom": 16, "magnetic_order": "antiferromagnetic"}, "notes_on_the_results": {"notes": ["Within 1.5 eV of the Fermi level the density of states, per eV and atom and averaged over about 0.1 eV, is highest (1.25) at +0.80 eV. Within 1.5 eV of the Fermi level it is lowest (0.39) at +0.25 eV."]}, "run_times": {"this_property": ["Our DFT code, r²SCAN single point with density of states (10 atoms, 324 k-points, 2,048-point k-mesh for the density of states, spin-polarised): 27 s on 16 vCPUs (AMD EPYC)."]}}